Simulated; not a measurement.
{"formula": "Co2Zn", "space_group": "I4/mmm", "property": "magnetic ground state among collinear orders", "method": {"name": "r²SCAN", "program": "dft", "known_error": "On metals of V to Ni other than oxides and halides in our tests, it told rightly whether a magnet has a net moment or is an antiferromagnet in 82 of 96, made strong magnets' net moments 14% too large on average, and gave moments to 13 of 22 that have no magnetic order. Its competing phases and elements may have used any of our builds. Put on one zero, their energies agreed within 0.13 meV per atom in nine of ten, but about one magnetic run in fifty ended in another state."}, "notes": ["The moments are spins alone, and a site's is that within a sphere whose radius is about 0.4 of its atom's shortest bond.", "Moments that are too large can reverse the polarisation's sign, as they do in iron.", "r²SCAN puts the magnetic metals Cr, Fe and Co too low in energy beside many of their compounds, so one that has been made can seem unstable, most of all where that element is among its competing phases.", "In our tests r²SCAN made most magnetic metals' net moments too large, a few by over half. A weak moment can be several times too large, and even a large one may not be real."], "caution": "Some of these results are doubtful; see the notes after them.", "structure": {"cell": {"a": 2.588, "c": 10.355}, "sites": [["Co", "4e", 0, 0, 0.3253], ["Zn", "2a", 0, 0, 0]], "relaxed_in": "r²SCAN", "starting_structure": "a calculated one from the Alexandria database"}, "values": {"magnetic_order": "ferromagnetic", "kind_of_order_is_decided_in_this_method": true, "net_moment_μB_per_formula_unit": 3.27, "magnetisation_T": 1.1, "site_moments_μB": {"Co": 1.77, "Zn": -0.06}, "spin_polarisation_at_fermi_level_percent": -43, "list_of_orders": [{"order": "parallel spins", "energy_meV_per_magnetic_atom": 0}, {"order": "spins opposed in none of the Co–Co pairs at 2.40 Å and all at 3.58 Å", "energy_meV_per_magnetic_atom": 7.9}, {"order": "spins opposed in 1/4 of the Co–Co pairs at 2.40 Å and none at 3.58 Å", "energy_meV_per_magnetic_atom": 140}, {"order": "spins opposed in half of the Co–Co pairs at 2.40 Å and all at 3.58 Å", "energy_meV_per_magnetic_atom": 216}, {"order": "spins opposed in all of the Co–Co pairs at 2.40 Å and all at 3.58 Å", "energy_meV_per_magnetic_atom": 312}]}, "ground_state": {"method": "r²SCAN", "program": "dft", "energy_above_hull_meV_per_atom": 50}, "notes_on_the_results": {"notes": ["By their coarse meshes of k-points, the list's energies can be several meV off.", "The polarisation is averaged over about 0.1 eV, and is negative since it favours the minority spin.", "Learned potentials relaxed some other structures of this formula and put them higher, and DFT didn't calculate them, so one may still be lower.", "This is the lowest state found from 11 collinear starts. The list's distances and energies, per Co, are from rougher runs with fewer k-points, on the structure relaxed from parallel spins. With the two compared states relaxed and with the full k-points, the best other state lies 7.3 meV per Co higher. The list leaves out further states, from +232 up."]}}